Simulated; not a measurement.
{"material": "amorphous Sn₁₃Se₈₇", "family": "infrared chalcogenide glasses", "design": {"base": "Se", "second": "Sn", "second_percent": 13, "third": null, "third_percent": 0, "fourth": null, "fourth_percent": 0}, "nominal_atomic_percent": {"Se": 87.0, "Sn": 13.0}, "method": "One cell of this glass, which learned potentials quenched from the melt and DFT then relaxed. One cell's values scatter about the glass's. The melts were cooled under a load, which was chosen to bring six trial glasses near their measured densities. So fast a quench leaves more disorder than a real glass has, and the composition may really crystallise or unmix. The cells were relaxed in r²SCAN+rVV10 at one k-point, without spin, first by VASP and then more tightly by our DFT code, which moved this cell's atoms by up to 1.35 Å. The density, the neighbours, the spectrum and HSE06's levels are our DFT code's, of the cells as it left them. The moduli, the formation energy and any dielectric constant are VASP's, of the cells as VASP had left them. A cell counts as relaxed if no force is over 0.15 eV/Å. A learned potential proposes how the ions follow a strain or a field, and directions in which it slides are pinned. That can leave one cell's modulus a fifth too high. The moduli are Voigt's averages, an upper bound. Neighbours are counted within 0.4 Å of the sum of their covalent radii but not across four-membered rings, and their means are over the atoms. The mean bond length averages each kind of bond's median. The formation energy is from the elements' crystals and molecules, whose runs had their own cutoff and k-meshes, with no correction. The electrons' responses are plain r²SCAN's. The spectrum is our DFT code's, of independent electrons on a 2×2×2 mesh, with the empty bands raised by HSE06's shift. Tauc's line is fitted where α is 100,000 to 400,000 per cm. The index is at 1550 nm, from that spectrum alone. The index leaves out the defects' absorption, below the Tauc gap or under 0.25 eV in r²SCAN. From that cut up to the foot of the range of Tauc's fit, or to 0.2 eV above the cut if that is higher, ε₂ is capped by a curve of Tauc's form, (1 − cut/E)², which is scaled to meet the spectrum there, so that ε₂ falls to zero with no step. That shape is a choice. The cut, and the share of ε₂ that the cap keeps, are the whole glass's. A nearly gapless cell's index can be a fifth from the others'.", "check_against_measurements": {"summary": "Against measurements on chalcogenide films and glasses, this method's mean error, and its root-mean-square error in a change, were: density 3% low and 4% (32 cases, and 1 with no value); Young's modulus 14% low and 20% (32 cases); index 7% high and 11% (18 cases); dielectric constant κ 4% high and 24% (8 cases, and 2 with no value); Tauc gap 22% low and 29% (27 cases). Over amorphous materials of all sorts, they were 1% high and 2% for 50 bond lengths, and 1% high and 13% for 53 coordination numbers. Between like materials the Tauc gap did no better than predicting no change. There were too few cases to judge dielectric constant κ. No formation energy or thermal conductivity was compared. The check didn't have the cap on the spectrum, or our DFT code's relaxation, spectra and levels, so the errors with those are untested.", "properties": {"density": {"bar": "met", "least_change_taken_as_resolved": "10%"}, "Young's modulus": {"bar": "missed, with an error in a change of 20%, against a bar of 13% and 44% for predicting no change", "least_change_taken_as_resolved": "22%"}, "refractive index": {"bar": "missed, with an error in a change of 11%, against a bar of 3.5% and 22% for predicting no change", "least_change_taken_as_resolved": "13%"}, "mean bond length": {"bar": "missed, with an error in a change of 2.7% among films, against a bar of 2% and 22% for predicting no change", "least_change_taken_as_resolved": "4%"}, "mean coordination number": {"bar": "missed, with an error in a change of 13% (15% among films), against a bar of 10% and 69% for predicting no change", "least_change_taken_as_resolved": "17%"}}, "failed": {"Tauc gap, between like materials": "an error in a change of 29%, against a bar of 9% and 24% for predicting no change"}}, "atoms_in_the_cell": {"Se": 87, "Sn": 13}, "density_g_per_cm3": 4.486, "youngs_modulus_gpa": null, "mean_coordination": 2.32, "mean_bond_length_angstrom": 2.471, "formation_energy_ev_per_atom": -0.048, "refractive_index": 2.736, "tauc_gap_ev": 1.385, "bulk_modulus_gpa": null, "shear_modulus_gpa": null, "hse06_gap_between_levels_at_gamma_ev": 1.197, "failures": ["It gave no response to a field. As VASP had left it, its gap in r²SCAN is under 0.25 eV, which is too narrow for a finite field."], "structure_from_the_learned_potential": {"cubic_cell_side_angstrom": 14.613, "positions_angstrom": {"Se": [[13.385, 5.814, 0.861], [2.505, 1.176, 10.177], [6.416, 9.195, 2.51], [8.32, 6.201, 7.404], [2.664, 0.871, 5.116], [3.805, 0.82, 14.459], [8.617, 8.617, 9.689], [10.543, 13.268, 0.138], [7.913, 14.126, 7.253], [13.248, 1.29, 0.34], [1.368, 3.588, 0.899], [10.962, 8.223, 5.294], [1.41, 5.469, 8.461], [3.506, 7.953, 5.999], [2.637, 5.548, 0.108], [2.779, 0.583, 2.859], [13.925, 1.735, 3.882], [12.457, 7.348, 13.956], [12.071, 4.943, 7.015], [12.655, 9.697, 5.984], [5.354, 3.514, 8.496], [6.762, 1.591, 4.704], [3.998, 11.476, 12.762], [9.659, 5.049, 12.282], [11.972, 2.94, 3.286], [8.106, 0.961, 14.013], [7.939, 8.719, 13.309], [0.639, 5.071, 4.262], [2.084, 8.015, 2.972], [14.129, 12.787, 3.64], [8.138, 6.972, 4.001], [10.349, 9.374, 1.234], [3.366, 7.105, 11.373], [9.162, 3.552, 10.539], [9.867, 0.419, 6.339], [5.802, 13.889, 4.615], [4.865, 13.86, 2.596], [8.573, 10.615, 4.988], [10.87, 1.92, 7.772], [6.494, 6.655, 10.56], [3.618, 3.052, 5.528], [3.212, 11.29, 8.985], [5.699, 3.881, 12.915], [12.445, 11.854, 14.472], [0.136, 1.806, 7.106], [4.174, 7.728, 13.536], [4.656, 6.002, 5.295], [11.861, 7.18, 3.391], [4.75, 0.355, 10.315], [14.408, 0.658, 13.022], [8.922, 6.067, 2.026], [3.086, 10.033, 2.162], [6.988, 5.237, 1.025], [3.229, 13.075, 7.45], [8.417, 5.029, 5.393], [5.399, 11.183, 9.798], [14.296, 2.345, 9.354], [2.657, 3.23, 11.278], [2.954, 11.949, 5.415], [8.437, 1.112, 1.684], [4.276, 7.974, 8.249], [11.48, 12.86, 7.755], [13.66, 3.956, 11.992], [9.686, 8.411, 11.84], [10.233, 9.664, 8.379], [6.567, 11.042, 1.035], [1.282, 11.261, 1.36], [14.562, 8.373, 6.353], [1.695, 11.77, 12.33], [14.356, 13.228, 9.518], [8.735, 12.406, 10.906], [12.967, 14.428, 4.847], [9.126, 0.103, 10.805], [7.099, 13.455, 13.666], [3.493, 6.326, 2.118], [0.645, 11.472, 5.227], [9.253, 12.529, 3.849], [12.405, 7.446, 9.969], [9.928, 3.761, 14.236], [1.229, 7.981, 11.209], [12.765, 11.509, 9.268], [11.31, 0.356, 11.61], [6.505, 2.274, 2.571], [6.62, 10.626, 7.856], [6.273, 10.218, 4.634], [12.336, 10.512, 1.771], [0.805, 10.281, 13.876]], "Sn": [[8.903, 11.955, 8.368], [13.796, 6.501, 11.905], [6.494, 6.409, 13.296], [4.77, 13.941, 12.669], [9.068, 11.583, 1.451], [1.38, 3.929, 6.419], [6.649, 4.102, 10.61], [12.518, 3.679, 14.285], [13.762, 6.587, 7.987], [1.873, 2.16, 13.465], [12.463, 0.433, 9.302], [12.73, 5.07, 4.571], [5.752, 5.946, 7.692]]}}, "structure_relaxed_by_dft": {"cubic_cell_side_angstrom": 14.603, "positions_angstrom": {"Se": [[13.459, 6.169, 0.653], [3.327, 0.589, 10.351], [6.527, 9.226, 2.202], [8.1, 6.173, 7.219], [2.755, 0.842, 5.228], [3.874, 0.901, 14.572], [8.283, 8.55, 9.58], [10.916, 13.441, 1.51], [7.873, 13.746, 7.465], [13.233, 1.36, 0.265], [1.306, 3.547, 0.692], [10.771, 8.109, 5.174], [1.469, 5.463, 8.376], [3.095, 7.724, 5.694], [2.595, 5.526, 14.467], [2.527, 0.311, 3.022], [13.932, 1.866, 3.935], [12.257, 7.403, 13.66], [12.293, 4.713, 6.723], [12.452, 9.561, 6.0], [5.209, 3.418, 8.358], [6.678, 1.387, 4.836], [4.485, 11.701, 12.84], [9.756, 5.116, 12.002], [12.066, 3.007, 2.984], [8.54, 1.351, 14.266], [7.599, 8.697, 13.171], [0.738, 5.025, 4.059], [2.057, 7.785, 2.87], [13.748, 12.8, 3.906], [7.89, 6.894, 3.761], [10.435, 9.424, 1.049], [3.213, 7.183, 11.254], [9.048, 3.524, 10.407], [9.8, 0.062, 6.393], [5.812, 13.682, 4.503], [4.725, 13.819, 2.55], [7.888, 10.13, 5.439], [10.678, 1.798, 7.637], [6.26, 6.56, 10.385], [3.661, 3.099, 5.316], [3.049, 11.8, 9.278], [5.404, 3.875, 12.774], [12.534, 12.179, 0.31], [0.593, 1.725, 7.405], [4.01, 7.768, 13.437], [4.757, 6.05, 5.181], [11.751, 7.249, 3.232], [5.697, 0.517, 10.719], [14.34, 0.573, 12.949], [8.874, 6.007, 1.852], [3.046, 9.908, 2.283], [7.073, 5.03, 0.722], [3.335, 13.127, 7.385], [7.856, 4.98, 5.233], [5.176, 10.788, 9.684], [14.014, 2.706, 9.211], [2.587, 2.706, 10.961], [2.737, 11.779, 5.535], [8.811, 1.646, 1.933], [3.673, 7.949, 8.013], [11.702, 12.827, 7.809], [14.018, 4.16, 11.888], [9.372, 8.5, 11.732], [9.899, 9.71, 8.31], [6.906, 11.338, 1.128], [1.265, 11.233, 1.568], [14.425, 8.289, 6.032], [2.164, 12.244, 12.65], [14.48, 13.602, 9.599], [8.907, 12.493, 11.278], [12.934, 0.065, 5.057], [9.116, 0.234, 10.936], [7.678, 13.727, 14.13], [3.515, 6.199, 1.899], [0.382, 11.606, 5.518], [9.274, 11.858, 4.582], [12.315, 7.365, 9.64], [10.227, 4.068, 14.054], [1.138, 8.242, 11.13], [13.095, 11.719, 9.463], [11.319, 0.649, 11.636], [6.655, 2.35, 2.786], [5.419, 9.603, 7.691], [5.854, 10.079, 4.309], [12.584, 10.24, 1.607], [1.094, 10.61, 13.89]], "Sn": [[9.377, 12.143, 8.812], [13.731, 6.68, 11.669], [6.274, 6.35, 13.198], [5.367, 14.112, 13.065], [9.304, 11.484, 2.041], [1.419, 3.891, 6.29], [6.497, 3.973, 10.511], [12.87, 3.854, 14.207], [13.801, 6.509, 7.758], [1.897, 1.979, 13.337], [12.42, 0.647, 9.286], [12.814, 5.155, 4.277], [5.556, 5.904, 7.711]]}}, "structure_as_vasp_had_left_it": {"cubic_cell_side_angstrom": 14.594, "positions_angstrom": {"Se": [[13.421, 6.15, 0.739], [3.321, 0.59, 10.332], [6.342, 9.282, 2.285], [8.245, 5.992, 7.188], [2.725, 0.843, 5.226], [3.791, 0.885, 14.572], [8.708, 8.234, 9.628], [10.865, 13.419, 1.194], [7.716, 13.844, 7.287], [13.215, 1.386, 0.299], [1.332, 3.551, 0.731], [10.925, 8.015, 5.474], [1.565, 5.436, 8.368], [3.542, 7.972, 5.874], [2.525, 5.562, 14.501], [2.497, 0.317, 3.022], [13.896, 1.823, 3.999], [12.326, 7.408, 13.677], [12.426, 4.612, 6.784], [12.578, 9.548, 6.172], [5.137, 3.537, 8.463], [6.617, 1.442, 4.729], [4.351, 11.699, 12.83], [9.798, 5.054, 11.897], [12.05, 2.99, 3.028], [8.459, 1.323, 14.149], [7.431, 8.879, 13.109], [0.774, 5.013, 4.101], [2.109, 7.846, 2.957], [13.712, 12.772, 3.826], [7.749, 6.738, 3.717], [10.343, 9.351, 1.093], [3.263, 7.374, 11.205], [8.938, 3.394, 10.479], [9.697, 0.102, 6.32], [5.803, 13.705, 4.487], [4.663, 13.773, 2.547], [8.301, 9.955, 5.148], [10.61, 1.802, 7.593], [6.441, 6.551, 10.481], [3.629, 3.092, 5.385], [3.094, 11.71, 9.139], [5.167, 4.029, 12.862], [12.494, 12.034, 0.159], [0.568, 1.624, 7.465], [3.915, 7.908, 13.452], [4.702, 5.983, 5.315], [11.72, 7.233, 3.406], [5.684, 0.605, 10.778], [14.277, 0.599, 12.948], [8.869, 6.021, 1.815], [2.995, 9.987, 2.295], [7.146, 5.043, 0.539], [3.159, 13.155, 7.291], [7.904, 4.84, 5.193], [5.386, 11.519, 9.714], [13.926, 2.527, 9.253], [2.528, 2.689, 10.923], [2.74, 11.806, 5.408], [8.773, 1.667, 1.813], [4.283, 8.227, 8.066], [11.358, 12.767, 7.751], [14.088, 4.162, 11.922], [9.378, 8.577, 11.933], [10.196, 9.596, 8.467], [6.779, 11.375, 1.216], [1.154, 11.215, 1.537], [14.565, 8.311, 6.227], [2.034, 12.225, 12.627], [14.259, 13.359, 9.491], [8.678, 12.324, 11.046], [12.89, 14.583, 5.062], [8.965, 0.057, 10.777], [7.62, 13.678, 14.079], [3.515, 6.268, 1.9], [0.386, 11.519, 5.366], [9.476, 11.884, 4.438], [12.313, 7.176, 9.702], [10.234, 4.094, 13.993], [1.147, 8.317, 11.018], [12.73, 11.585, 9.4], [11.156, 0.438, 11.544], [6.606, 2.353, 2.656], [6.411, 10.483, 7.91], [6.041, 10.049, 4.505], [12.488, 10.208, 1.616], [1.016, 10.55, 13.858]], "Sn": [[8.874, 11.833, 8.528], [13.826, 6.687, 11.707], [6.165, 6.503, 13.209], [5.292, 14.096, 13.076], [9.263, 11.514, 1.906], [1.353, 3.824, 6.35], [6.406, 3.952, 10.666], [12.857, 3.87, 14.198], [13.878, 6.449, 7.843], [1.852, 1.998, 13.315], [12.261, 0.475, 9.2], [12.845, 5.112, 4.322], [5.717, 5.968, 7.8]]}}, "notes_on_the_results": {"why_null": "Values of youngs_modulus_gpa, bulk_modulus_gpa and shear_modulus_gpa that aren't known to be sound are left out."}, "run_times": ["melt and quench on a learned NEP in LAMMPS, and an anneal on PET-MAD-S 1.6, 6 runs (100 atoms): 993 to 1,337 s each on 4 vCPUs (AMD EPYC, Intel Xeon).", "r²SCAN+rVV10 relaxation in our DFT code, 6 runs (100 atoms): 81 to 218 s each on 8 vCPUs (AMD EPYC, Intel Xeon).", "r²SCAN optical spectrum and HSE06 levels in our DFT code, 6 runs (100 atoms): 106 to 261 s each on 16 vCPUs (AMD EPYC)."]}